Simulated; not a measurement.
{"formula": "Nb2PtSe2S4", "space_group": "C2/m", "property": "orbital make-up of the electronic states", "method": {"name": "r²SCAN+rVV10, with Löwdin's projections of the states", "program": "our DFT code", "known_error": "In our tests on 61 crystals, our DFT code and VASP agreed within 0.05 eV on a centre and 1 point on a share nine times in ten, but another choice of orbitals often changes a share by 10 to 60% of itself, and typically moves a centre by 0.1 eV, or by 0.3 for an early metal's d and 0.7 for a metal's p."}, "notes": ["Our DFT code projects the states on free atoms' orbitals, made orthogonal by Löwdin's method, and our own script averages over energy, so counts and shares are approximate.", "A shell's centre is the mean energy of the middle 80% of its filled states, over all its element's atoms, and its marks are the means around their 10% and 90% points. Its count includes its share of the bonds, so a formally empty shell has one too.", "Energies are from the Fermi level, and states are counted down to −12 eV, or −17 for Nb 4d, Se 4p and S 3p. A shell may have gaps between its marks, so its centre is a mean and needn't be a level. Weight in a distant band can pull a mark far out, and the centre too.", "Densities of states are of both spins, and are converged to about 5%, except beside narrow peaks and in dips. Those at the Fermi level are averaged over about 0.1 eV, so beside a steep edge they take in its tail.", "The rest of the states lies in shells that aren't named, such as most elements' outer s, or in no orbital, as between the atoms. Most metals' empty p shells aren't projected on, so their neighbours' counts and shares take in part of that weight.", "These states are calculated without spin–orbit coupling, which would split Pt 5d and Se 4p."], "structure": {"cell": {"a": 12.131, "b": 3.303, "c": 10.101, "beta": 115.55}, "sites": [["Pt", "2a", 0, 0, 0], ["Nb", "4i", 0.3243, 0, 0.7177], ["Se", "4i", 0.3447, 0, 0.4578], ["S", "4i", 0.0089, 0, 0.236], ["S", "4i", 0.2127, 0, 0.1229]], "relaxed_in": "r²SCAN+rVV10", "starting_structure": "a calculated one from the Open Quantum Materials Database"}, "values": {"filled_shells": {"Pt 5d": {"electrons_per_atom": 8.5, "centre_eV": -3.6, "lower_mark_eV": -5.9, "upper_mark_eV": -1.4}, "Nb 4d": {"electrons_per_atom": 3.9, "centre_eV": null, "lower_mark_eV": null, "upper_mark_eV": -1.1}, "Se 4p": {"electrons_per_atom": 4.3, "centre_eV": -2.92, "lower_mark_eV": -5.4, "upper_mark_eV": -0.9}, "S 3p": {"electrons_per_atom": 4.4, "centre_eV": -3.6, "lower_mark_eV": -6.0, "upper_mark_eV": -1.4}}, "states_at_the_fermi_level_per_eV_per_atom": 0.13, "mean_states_per_eV_per_atom_in_ranges_from_the_fermi_level": {"−1.5 to 0 eV": 0.49, "−0.3 to 0 eV": 0.17, "0 to 0.3 eV": 0.11, "0 to 1.5 eV": 0.24}, "shares_at_the_fermi_level_percent": {"Nb 4d": 50, "S 3p": 19, "Se 4p": 14, "Pt 5d": 9, "the rest": 9}, "states_at_the_fermi_level_per_eV_per_atom_of_its_element": {"Pt 5d": 0.1, "Nb 4d": 0.29, "Se 4p": 0.078, "S 3p": 0.054}}, "ground_state": {"method": "r²SCAN+rVV10", "program": "our DFT code", "energy_above_hull_meV_per_atom": 38, "magnetic_order": "none"}, "notes_on_the_results": {"notes": ["Part of Nb 4d lies far down, among the s bands, which pull its lower mark down to −10.0 eV, and can pull its centre too, which comes out at −3.61 eV, so neither is given as a value.", "Within 1.5 eV of the Fermi level the density of states, per eV and atom and averaged over about 0.1 eV, is highest (1.06) at the lower end of that range. Within 1.5 eV of the Fermi level it is lowest (0.11) at +0.20 eV."]}, "run_times": {"this_property": ["Our DFT code, r²SCAN+rVV10 single point with density of states (9 atoms, 11×11×11 k-mesh, 21×21×21 k-mesh for the density of states): 2.0 min on 16 vCPUs (AMD EPYC)."]}}